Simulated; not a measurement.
{"material": "amorphous SiO₂/largely crystalline HfO₂ with an oxide layer of 50% Al and 50% Eu", "family": "dipole layers between amorphous silica and largely crystalline hafnia", "design": {"dopant": "Eu", "codopant": "Al", "share": 50}, "added_cations_1e14_per_cm2": {"Al": 3.63, "Eu": 3.63}, "method": "Learned potentials made this structure. NEP89 quenched the two films, and PET-MAD relaxed them, and then, with every mass set to 25 u, melted the middle of the stack at 5000 K, held it at 3200 K for 4.5 ps, cooled it to 1400 K in 9 ps and then to 100 K, and relaxed it. r²SCAN in VASP at 420 eV (PAW, Γ point, dipole correction) then relaxed it for up to 12 steps, towards 0.12 eV/Å. Atoms tagged 0 stayed where the potentials put them, and those tagged 2 moved as one body. A threshold shift is the vacuum step of a blank, which is the same stack with a layer of HfO₂, less this stack's. The learned potential is poor for open 4f shells, so it melted Y in place of Eu, and only the DFT relaxation tells the two apart. There Eu is trivalent, with its 4f electrons held in the core, so their levels are left out of the gap. Our DFT code has no PAW file of Eu, Gd or Yb with 4f in the core, so VASP calculated these cells. The undoped ones are our DFT code's.", "check_against_measurements": "This method missed its check: for six elements, differences between mean shifts were 0.32 V off, where 0.25 was allowed and predicting no change gives 0.44. That supports a large change's direction, and not its size. The other quantities are unchecked. Measured with Al alone, in other stacks: +40 mV for each 10¹⁴/cm² (Suarez-Segovia et al., IEEE Electron Device Letters), and +0.12 V for 0.56 nm of its oxide (Zheng et al., IEEE Transactions on Electron Devices, 2022). No measured shift was compared for Eu.", "limits": "There is no silicon channel, gate metal or fixed charge, and the layer was put at the interface by hand. The potentials have no explicit long-range electrostatics. PET-MAD's energies favour large dipoles more than r²SCAN's do, so it probably exaggerates differences between layers. The slab's free faces can set its gap. The melt's height is fixed by an assumed volume for each oxide, which the added thickness mostly repeats.", "note": "This is one small glass. Its step scatters from glass to glass by 0.6 to 1.2 V, depending on the layer, so only the mean of many is a prediction. A state's shares are of its weight inside VASP's PAW spheres, and another division would give other shares.", "zero_of_the_shifts": "The blank only adds HfO₂ to HfO₂, which should shift nothing, yet its vacuum step lies 0.26 ± 0.05 V from that of the stack with no layer, for an unknown cause. So the zero of these shifts is unsure by about that much, and those from the blank were mostly more negative than the measured ones. This layer's mean shift is negative from the blank and positive from the stack with no layer, so the calculation doesn't show which way it moves a threshold.", "threshold_shift_of_all_cells_V": {"mean": -0.202, "standard_error": 0.072, "cells": 128, "mean_from_the_stack_with_no_layer": 0.062}, "r2SCAN": {"vacuum_step_hafnia_less_silica_eV": -0.136, "slab_gap_eV": 4.203, "highest_filled_state_shares": {"O": 0.92, "Si": 0.0, "Hf": 0.05, "Eu": 0.03, "Al": 0.0}, "lowest_empty_state_shares": {"O": 0.47, "Si": 0.22, "Hf": 0.06, "Eu": 0.22, "Al": 0.02}, "threshold_shift_V": -1.094, "largest_force_left_eV_per_angstrom": 0.307, "dopants": {"Al": {"effective_coordination_number": 3.76, "oxygen_bond_angstrom": 1.75, "share_of_its_oxygens_on_Si": 0.43, "share_of_its_oxygens_on_Hf": 0.5}, "Eu": {"effective_coordination_number": 4.7, "oxygen_bond_angstrom": 2.286, "share_of_its_oxygens_on_Si": 0.25, "share_of_its_oxygens_on_Hf": 0.62}}, "Si_O_Si_bridges": 44, "oxygens_on_one_Si": 8, "O_O_bonds": 0}, "structure_from_the_learned_potentials": {"cell_angstrom": [10.5, 10.5, 29.0], "elements": "O Si O O Si Si O O O O O Si O Si O Si O O Si O O O O Si Si O Si O Si O Si O O O Si Si O O Si O O O Si O Si O Si Si Si O O O Si Si O O O Si O O O O O O O Si O O O O O O O O O Hf Hf O O O O O O O O Hf O O O O O O O Hf O O O O O O Hf Hf O O O O Hf O Hf Hf O O O Hf Hf O O O O Hf O O O Hf O Hf O O O Hf Hf Hf O Hf O Hf O Hf Hf Hf Hf O O Hf O O Eu O O O Al Eu O Al O O Eu O O Al O O Al Eu", "tags": "10000011001001100010110110111100101010111001000100110000111000100000101021221112222212211222121221111221111112211112122111212222222222111122111111111111111111111111", "positions_angstrom": [[8.639, 9.268, 9.759], [5.124, 1.172, 6.268], [5.323, 3.706, 8.606], [8.865, 1.651, 5.971], [7.66, 2.62, 6.49], [10.136, 1.412, 6.941], [7.618, 1.915, 12.258], [2.868, 2.806, 12.029], [8.237, 4.099, 6.238], [4.528, 6.225, 8.612], [10.079, 9.634, 12.365], [8.641, 9.618, 8.098], [7.549, 8.554, 5.247], [3.49, 1.239, 12.105], [2.791, 0.83, 13.497], [0.167, 6.698, 8.632], [8.772, 8.165, 7.396], [3.753, 8.69, 9.073], [2.729, 9.928, 9.493], [9.89, 0.076, 7.82], [9.292, 3.406, 10.661], [5.077, 1.218, 12.486], [0.75, 8.021, 7.836], [7.907, 6.027, 12.427], [0.138, 8.664, 13.555], [2.434, 0.303, 8.132], [7.322, 8.666, 10.693], [7.649, 7.404, 11.608], [2.216, 3.862, 10.934], [3.395, 4.453, 10.047], [5.025, 7.752, 8.657], [9.002, 6.321, 5.428], [6.144, 1.648, 10.231], [10.246, 2.674, 7.97], [8.404, 3.335, 12.028], [6.013, 2.256, 8.803], [8.133, 2.873, 16.132], [3.163, 4.462, 7.209], [10.272, 2.523, 9.661], [1.433, 5.056, 11.701], [6.834, 9.941, 11.545], [3.552, 1.296, 5.888], [1.809, 5.321, 6.907], [1.197, 9.325, 14.57], [9.44, 5.14, 6.456], [1.423, 5.681, 8.46], [2.34, 0.419, 6.522], [0.389, 6.322, 11.728], [8.935, 7.883, 5.788], [7.305, 10.165, 7.374], [1.361, 9.387, 10.106], [8.932, 3.509, 13.558], [4.047, 4.688, 8.601], [1.264, 8.144, 6.287], [5.156, 1.198, 7.906], [0.493, 4.634, 6.186], [6.239, 8.126, 9.651], [6.44, 1.008, 11.66], [10.032, 1.059, 10.209], [9.471, 5.82, 7.934], [0.996, 1.225, 6.117], [10.416, 8.448, 5.383], [9.503, 5.795, 12.357], [2.024, 6.709, 6.04], [6.22, 2.295, 5.778], [6.49, 9.203, 6.325], [7.465, 2.416, 8.094], [5.609, 8.139, 7.181], [10.486, 6.891, 10.226], [2.268, 9.375, 6.0], [1.271, 3.023, 9.967], [5.518, 10.246, 5.591], [4.408, 5.022, 23.703], [2.595, 5.228, 15.945], [6.892, 10.271, 21.936], [8.367, 3.272, 23.323], [9.479, 6.75, 19.544], [5.536, 8.63, 20.101], [0.279, 8.434, 20.082], [1.642, 3.268, 21.937], [4.41, 8.52, 23.7], [6.889, 3.272, 21.94], [9.614, 3.28, 21.735], [4.41, 1.521, 23.7], [4.529, 3.845, 14.378], [5.777, 5.022, 22.23], [4.367, 10.273, 21.743], [5.442, 1.428, 20.152], [5.923, 3.222, 18.112], [1.642, 6.768, 21.939], [1.968, 1.516, 23.75], [9.662, 1.524, 23.689], [7.886, 10.276, 17.958], [0.529, 5.019, 22.222], [7.976, 6.906, 17.991], [7.222, 8.523, 23.751], [1.967, 5.016, 23.752], [2.956, 8.451, 20.018], [6.285, 5.392, 16.273], [5.3, 10.062, 17.989], [1.567, 1.307, 17.977], [0.532, 8.517, 22.22], [4.364, 6.774, 21.745], [5.671, 5.049, 20.082], [0.293, 6.815, 17.966], [0.358, 1.477, 20.039], [7.15, 1.669, 17.416], [3.231, 4.839, 19.323], [6.777, 8.589, 18.461], [0.532, 1.518, 22.219], [7.223, 1.52, 23.75], [7.318, 4.578, 11.847], [8.33, 8.588, 19.804], [9.321, 10.416, 19.495], [4.454, 3.247, 19.637], [1.968, 8.52, 23.751], [3.89, 9.274, 15.475], [6.891, 6.771, 21.941], [1.645, 10.269, 21.934], [0.901, 5.049, 16.903], [7.245, 6.046, 13.887], [6.348, 8.399, 16.271], [9.661, 5.024, 23.696], [9.865, 3.331, 19.637], [9.662, 8.52, 23.691], [8.368, 6.77, 23.324], [4.362, 3.277, 21.745], [9.615, 6.772, 21.735], [7.22, 5.021, 23.753], [3.113, 3.267, 23.329], [8.368, 10.27, 23.321], [5.779, 1.521, 22.229], [9.618, 10.272, 21.735], [3.114, 10.268, 23.326], [2.283, 1.251, 16.065], [6.716, 5.176, 18.261], [2.692, 10.119, 18.168], [3.973, 6.665, 19.642], [3.114, 6.767, 23.329], [5.78, 8.522, 22.228], [4.163, 10.285, 19.62], [8.463, 4.777, 19.19], [0.254, 5.131, 20.159], [1.559, 8.496, 18.529], [3.105, 1.83, 19.157], [0.66, 3.474, 15.406], [4.288, 6.782, 16.227], [0.21, 10.214, 18.052], [3.326, 0.43, 10.7], [9.407, 8.084, 14.398], [10.373, 9.974, 10.73], [8.128, 7.047, 15.671], [0.95, 7.459, 12.702], [9.465, 3.676, 15.222], [6.087, 0.962, 15.891], [9.552, 5.293, 15.987], [6.5, 3.945, 14.637], [0.688, 3.321, 18.04], [5.403, 6.81, 18.226], [5.364, 9.897, 16.191], [8.515, 1.877, 19.076], [2.926, 7.181, 17.821], [2.546, 10.307, 14.958], [2.633, 3.054, 14.641]]}, "structure_after_r2SCAN": {"cell_angstrom": [10.5, 10.5, 29.0], "elements": "O Si O O Si Si O O O O O Si O Si O Si O O Si O O O O Si Si O Si O Si O Si O O O Si Si O O Si O O O Si O Si O Si Si Si O O O Si Si O O O Si O O O O O O O Si O O O O O O O O O Hf Hf O O O O O O O O Hf O O O O O O O Hf O O O O O O Hf Hf O O O O Hf O Hf Hf O O O Hf Hf O O O O Hf O O O Hf O Hf O O O Hf Hf Hf O Hf O Hf O Hf Hf Hf Hf O O Hf O O Eu O O O Al Eu O Al O O Eu O O Al O O Al Eu", "tags": "10000011001001100010110110111100101010111001000100110000111000100000101021221112222212211222121221111221111112211112122111212222222222111122111111111111111111111111", "positions_angstrom": [[8.626, 9.286, 9.752], [5.124, 1.172, 6.268], [5.323, 3.706, 8.606], [8.865, 1.651, 5.971], [7.66, 2.62, 6.49], [10.136, 1.412, 6.941], [7.626, 1.911, 12.191], [2.888, 2.808, 11.991], [8.237, 4.099, 6.238], [4.528, 6.225, 8.612], [10.084, 9.637, 12.331], [8.641, 9.618, 8.098], [7.549, 8.554, 5.247], [3.49, 1.238, 12.058], [2.753, 0.773, 13.386], [0.167, 6.698, 8.632], [8.772, 8.165, 7.396], [3.753, 8.69, 9.073], [2.742, 9.928, 9.486], [9.89, 0.076, 7.82], [9.318, 3.409, 10.615], [5.077, 1.287, 12.476], [0.75, 8.021, 7.836], [7.908, 6.002, 12.356], [0.156, 8.658, 13.505], [2.434, 0.303, 8.132], [7.318, 8.669, 10.686], [7.68, 7.397, 11.558], [2.219, 3.864, 10.917], [3.398, 4.464, 10.04], [5.025, 7.752, 8.657], [9.002, 6.321, 5.428], [6.131, 1.61, 10.208], [10.246, 2.674, 7.97], [8.41, 3.334, 11.966], [6.013, 2.256, 8.803], [8.107, 2.688, 16.063], [3.163, 4.462, 7.209], [10.294, 2.517, 9.648], [1.426, 5.05, 11.672], [6.8, 9.93, 11.546], [3.552, 1.296, 5.888], [1.809, 5.321, 6.907], [1.169, 9.336, 14.541], [9.44, 5.14, 6.456], [1.423, 5.681, 8.46], [2.34, 0.419, 6.522], [0.394, 6.324, 11.714], [8.935, 7.883, 5.788], [7.305, 10.165, 7.374], [1.372, 9.399, 10.098], [8.904, 3.502, 13.493], [4.047, 4.688, 8.601], [1.264, 8.144, 6.287], [5.156, 1.198, 7.906], [0.493, 4.634, 6.186], [6.234, 8.13, 9.645], [6.431, 1.002, 11.649], [10.044, 1.054, 10.186], [9.471, 5.82, 7.934], [0.996, 1.225, 6.117], [10.416, 8.448, 5.383], [9.51, 5.784, 12.325], [2.024, 6.709, 6.04], [6.22, 2.295, 5.778], [6.49, 9.203, 6.325], [7.465, 2.416, 8.094], [5.609, 8.139, 7.181], [10.479, 6.901, 10.214], [2.268, 9.375, 6.0], [1.297, 3.003, 9.945], [5.518, 10.246, 5.591], [4.348, 4.918, 23.441], [2.457, 5.078, 15.86], [6.832, 10.167, 21.673], [8.307, 3.168, 23.06], [9.431, 6.662, 19.34], [5.451, 8.53, 19.843], [0.214, 8.344, 19.831], [1.582, 3.164, 21.674], [4.35, 8.416, 23.437], [6.829, 3.169, 21.678], [9.555, 3.176, 21.473], [4.35, 1.417, 23.438], [4.457, 4.244, 14.325], [5.717, 4.918, 21.968], [4.308, 10.17, 21.48], [5.404, 1.334, 19.89], [5.83, 3.125, 17.887], [1.582, 6.664, 21.676], [1.908, 1.412, 23.488], [9.602, 1.42, 23.426], [7.869, 10.144, 17.733], [0.469, 4.915, 21.959], [7.902, 6.789, 17.887], [7.162, 8.419, 23.489], [1.907, 4.912, 23.489], [2.886, 8.329, 19.78], [6.35, 5.268, 16.129], [5.316, 10.065, 17.767], [1.503, 1.198, 17.835], [0.472, 8.414, 21.957], [4.304, 6.67, 21.482], [5.578, 4.931, 19.859], [0.221, 6.745, 17.748], [0.296, 1.353, 19.802], [7.044, 1.505, 17.301], [3.178, 4.742, 19.007], [6.721, 8.49, 18.257], [0.472, 1.414, 21.956], [7.163, 1.417, 23.488], [7.337, 4.57, 11.711], [8.26, 8.498, 19.602], [9.279, 10.28, 19.274], [4.373, 3.144, 19.4], [1.908, 8.416, 23.488], [3.901, 9.236, 15.239], [6.831, 6.667, 21.678], [1.585, 10.165, 21.671], [0.809, 4.924, 16.851], [7.195, 5.987, 13.78], [6.339, 8.333, 16.096], [9.601, 4.92, 23.434], [9.76, 3.199, 19.42], [9.602, 8.416, 23.429], [8.308, 6.666, 23.061], [4.302, 3.173, 21.483], [9.555, 6.668, 21.472], [7.16, 4.917, 23.491], [3.053, 3.163, 23.067], [8.308, 10.166, 23.058], [5.72, 1.417, 21.966], [9.558, 10.168, 21.472], [3.055, 10.164, 23.064], [2.318, 1.225, 15.957], [6.664, 5.054, 18.106], [2.662, 10.021, 17.957], [3.914, 6.575, 19.368], [3.054, 6.664, 23.067], [5.72, 8.418, 21.966], [4.121, 10.201, 19.383], [8.395, 4.65, 19.007], [0.195, 5.012, 19.887], [1.533, 8.396, 18.29], [3.036, 1.71, 19.008], [0.612, 3.344, 15.285], [4.287, 6.52, 15.903], [0.18, 10.107, 17.825], [3.379, 0.435, 10.651], [9.431, 8.003, 14.27], [10.374, 9.97, 10.706], [8.145, 6.962, 15.584], [1.0, 7.469, 12.648], [9.42, 3.508, 15.178], [6.029, 0.933, 15.658], [9.484, 5.117, 15.938], [6.455, 3.798, 14.523], [0.595, 3.153, 17.862], [5.364, 6.689, 17.993], [5.365, 9.828, 15.968], [8.418, 1.732, 18.923], [2.901, 7.108, 17.556], [2.553, 10.291, 14.868], [2.632, 3.101, 14.584]]}, "run_times": ["melt and quench of 2 cells with the learned potential PET-MAD, 64 runs (164 atoms): 2,429 to 6,359 s each on 4 vCPUs (AMD EPYC, Intel Xeon).", "r²SCAN relaxation in VASP, 128 runs (164 atoms): 1,006 to 4,947 s each on 16 vCPUs (AMD EPYC, Intel Xeon).", "HSE06 single point in VASP, 4 runs (164 atoms): 1,212 to 1,855 s each on 16 vCPUs (AMD EPYC)."]}